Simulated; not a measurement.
{"formula": "Na2CuF4", "space_group": "P2_1/c", "property": "electric field gradients and quadrupole couplings", "method": {"name": "r²SCAN+U (U = 3 eV on Cu)", "program": "dft", "known_error": "In our tests on 74 crystals, none a known magnet or with a U, 83 quadrupole couplings lay typically 10% from the measured ones, but small ones can be far off, and in four salts with nearly degenerate d orbitals Fe's Mössbauer splittings were mostly 1.6 to 3 times too large."}, "notes": ["The gradients are for atoms at rest. Vzz is the tensor's principal value of largest size. A coupling is the size of eQVzz/h, for the isotope's tabulated quadrupole moment Q (Stone, IAEA, INDC(NDS)-0833, 2021). A site's number counts its element's sites in the structure's order.", "The gradients are those of the magnetic state, whose order, uneven filling of the orbitals or slight distortion can give a site a gradient or an asymmetry that the structure's symmetry forbids. Where it makes a site's atoms differ, the largest is given. An NQR line leaves out the hyperfine field of that order, which would split it.", "The remaining notes are on the crystal's structure and ground state.", "In our tests on five chlorides and bromides, the gap in r²SCAN with a U was up to 1.5 eV too narrow. We have tested no fluoride, whose gap may be several eV too narrow.", "r²SCAN+U can choose the wrong magnetic order, or give one to a crystal that really has none."], "caution": "The crystal's structure or ground state is in some doubt; see the notes after the results.", "values": {"sites": {"Na": {"Vzz_1e21_V_per_m2": -0.72, "asymmetry": 0.27, "isotope": "23Na", "quadrupole_coupling_size_MHz": 1.82, "highest_NQR_line_MHz": 0.921}, "Cu": {"Vzz_1e21_V_per_m2": -21.5, "asymmetry": 0.15, "Vzz_axis": "at 90° to its shortest bond (to F)", "isotope": "63Cu", "quadrupole_coupling_size_MHz": 114, "highest_NQR_line_MHz": 57.4}, "F1": {"Vzz_1e21_V_per_m2": 7.0, "asymmetry": 0.17}, "F2": {"Vzz_1e21_V_per_m2": 6.77, "asymmetry": 0.36}}}, "structure": {"cell": {"a": 3.251, "b": 9.226, "c": 5.587, "beta": 92.1}, "sites": [["Na", "4e", 0.4874, 0.1823, 0.5812], ["Cu", "2a", 0, 0, 0], ["F", "4e", 0.0082, 0.6916, 0.6262], ["F", "4e", 0.4325, 0.0498, 0.2345]], "relaxed_in": "r²SCAN+U (U = 3 eV on Cu)", "starting_structure": "a measured one from the Crystallography Open Database"}, "ground_state": {"method": "r²SCAN+U", "program": "dft", "energy_above_hull_meV_per_atom": 0, "magnetic_order": "ferromagnetic", "kind_of_order_is_decided_in_this_method": false}, "notes_on_the_results": {"notes": ["By Löwdin's projections, Cu's d orbitals hold 9.17 electrons, and dxy + dx²−y² − (dxz + dyz)/2 − dz² is −0.76, with z along the axis of Vzz. These counts move charge from anions to cations, so they compare only between sites with like neighbours, and to about 0.03 electron. A positive imbalance makes Vzz more positive, but uneven p orbitals, which aren't counted, often outweigh it.", "The remaining notes are on the crystal's structure and ground state.", "Learned potentials relaxed some other structures of this formula and put them higher, and DFT didn't calculate them, so one may still be lower.", "The magnetic order is undecided, since the lowest states are too close to rank with confidence.", "The gap depends on the order: in r²SCAN+U and on the same k-points, another state, with opposed spins and no net moment, has a gap that is 0.12 eV wider.", "The electrons with a U may settle in several states, and this is the lowest that a search found in this cell."]}, "run_times": {"this_property": ["r²SCAN+U single point with electric field gradients (14 atoms, 240 k-points, spin-polarised): 23 s on 16 vCPUs (AMD EPYC).", "r²SCAN+U single point (14 atoms, 240 k-points, spin-polarised): 30 s on 16 vCPUs (AMD EPYC).", "Together these used 14 vCPU-minutes."]}}